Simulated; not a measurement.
{"formula": "BaPt2Ga2", "space_group": "Fddd", "property": "electric field gradients and quadrupole couplings", "method": {"name": "r²SCAN", "program": "dft", "known_error": "These runs use's own PAW data, which differ from the ground state's."}, "notes": ["The gradients are for atoms at rest. Vzz is the tensor's principal value of largest size. A coupling is the size of eQVzz/h, for the isotope's tabulated quadrupole moment Q (Stone, IAEA, INDC(NDS)-0833, 2021).", "Spin–orbit coupling is left out, which can move the gradients at and beside Pt. In our tests it moved some heavy elements' by next to nothing, and Bi's in Bi₂Se₃ by over half.", "We haven't compared a gradient at Pt with measurement, so the known error doesn't cover it."], "caution": "Some of these results are doubtful; see the notes after them.", "structure": {"origin_choice": 2, "cell": {"a": 6.454, "b": 9.683, "c": 14.786}, "sites": [["Ba", "8a", 0.125, 0.125, 0.125], ["Pt", "16g", 0.125, 0.125, 0.4805], ["Ga", "16f", 0.125, 0.4799, 0.125]], "relaxed_in": "r²SCAN", "starting_structure": "a calculated one from the Alexandria database"}, "values": {"sites": {"Ba": {"Vzz_1e21_V_per_m2": 10.4, "asymmetry": 0.53, "isotope": "137Ba", "quadrupole_coupling_size_MHz": 59.4, "highest_NQR_line_MHz": 31.1}, "Pt": {"Vzz_1e21_V_per_m2": 32.7, "asymmetry": 0.33, "Vzz_axis": "at 75° to its shortest bond (to Ga)"}, "Ga": {"Vzz_1e21_V_per_m2": -11.4, "asymmetry": 0.66, "isotope": "69Ga", "quadrupole_coupling_size_MHz": 47.0, "highest_NQR_line_MHz": 25.1}}}, "ground_state": {"method": "r²SCAN", "program": "dft", "energy_above_hull_meV_per_atom": 18, "magnetic_order": "none"}, "notes_on_the_results": {"notes": ["By Löwdin's projections in the DFT code, Pt's d orbitals hold 9.04 electrons, and dxy + dx²−y² − (dxz + dyz)/2 − dz² is −0.21, with z along the axis of Vzz. These counts move charge from anions to cations, so they compare only between sites with like neighbours, and to about 0.03 electron. A positive imbalance makes Vzz more positive, but uneven p orbitals, which aren't counted, often outweigh it.", "The gradient at Pt is what is left of large parts that cancel.", "At Ba and Ga, a coarser mesh of k-points may change the gradient by up to a quarter, or by 0.04 × 10²¹ V/m² where it is small.", "The remaining notes are on the crystal's structure and ground state.", "The crystal lies 18 meV per atom above another structure of this formula, one from the Materials Project in space group P2_1/c."]}, "run_times": {"this_property": ["r²SCAN single point with electric field gradients (10 atoms, 2,025 k-points): 28 s on 16 vCPUs (Intel Xeon).", "r²SCAN single point with electric field gradients on a coarser k-mesh as a check (10 atoms, 1,024 k-points): 40 s on 4 vCPUs (Intel Xeon).", "r²SCAN single point (10 atoms, 384 k-points): 39 s on 4 vCPUs (AMD EPYC).", "Together these used 13 vCPU-minutes."]}}